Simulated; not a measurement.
{"formula": "CrRh4CuIn2", "space_group": "P4/mmm", "property": "Bader charges", "method": {"name": "r²SCAN, with Bader's analysis of the density", "program": "our DFT code", "known_error": "In our tests on over 100 crystals, our DFT code's and VASP's mean charges of an element differed by 0.01 e in the median, and by about 0.3 e at most, in perchlorates, where our DFT code's match a calculation with all the electrons."}, "notes": ["A Bader charge is not an oxidation state: in a salt it's usually smaller, and in an alloy it also counts how the atoms share the space.", "Our own script averages the atoms' charges, and gives any maximum of the density on a bond between two like atoms of a non-metal or metalloid to those atoms.", "Electrons between the atoms, as in an electride, count as an atom's unless the density has a maximum there.", "The remaining notes are on the crystal's structure and ground state.", "r²SCAN puts the magnetic metals Cr, Fe and Co too low in energy beside many of their compounds, so one that has been made can seem unstable, most of all where that element is among its competing phases.", "r²SCAN can give a metal moments that are too large, or that the real one lacks, and can choose the wrong order."], "values": {"mean_charges_e": {"Cr": 0.98, "Rh": -0.62, "Cu": 0.17, "In": 0.67}, "mean_basin_volumes_Å3": {"Cr": 10.4, "Rh": 17.2, "Cu": 11.6, "In": 14.0}}, "structure": {"cell": {"a": 4.359, "c": 6.253}, "sites": [["Cr", "1a", 0, 0, 0], ["Rh", "4i", 0, 0.5, 0.2489], ["Cu", "1d", 0.5, 0.5, 0.5], ["In", "1b", 0, 0, 0.5], ["In", "1c", 0.5, 0.5, 0]], "relaxed_in": "r²SCAN", "starting_structure": "a calculated one from the Open Quantum Materials Database"}, "ground_state": {"method": "r²SCAN", "program": "our DFT code", "energy_above_hull_meV_per_atom": 28, "magnetic_order": "antiferromagnetic"}, "run_times": {"this_property": ["Our DFT code, r²SCAN single point with Bader charges (16 atoms, 360 k-points, spin-polarised): 43 s on 16 vCPUs (AMD EPYC)."]}}